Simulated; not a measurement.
{"formula": "AlIrF6", "space_group": "R-3", "property": "phonon spectrum", "method": {"name": "harmonic phonons by finite displacements in r²SCAN", "program": "The DFT code for the forces and phonopy 4.13 for the interpolation, with our own scripts for the force constants and sums", "known_error": "In our tests of r²SCAN on insulators without moments, the highest optical frequency at Γ, without any longitudinal shift, was typically 1.3% from the measured one (91 crystals) and the entropy at 298 K 1.2% (62), with nine in ten within about 6 and 4%, but one soft polar mode was 30% too low."}, "notes": ["The force constants are from frozen waves at 8 distinct wavevectors, on a superlattice that is at least 14 Å across.", "The LO–TO splitting is from Born charges and ε∞ found by perturbation theory with r²SCAN.", "The optical frequencies at Γ are without the shift of the longitudinal modes.", "The sums over the modes are given whether or not the crystal survives to each temperature, and leave out anharmonicity and thermal expansion.", "An instability between the calculated wavevectors could be missed, as could a weak one to a uniform strain.", "The Debye temperature is that of a Debye spectrum with the same mean frequency, and can lie far from the usual one, which rests on the sound waves.", "The dispersion's lines are in the reciprocal axes of the conventional cell, and run from Γ up to the wave that doubles the primitive cell. A point with * is interpolated, which is least sure for the lowest branches, and can make a real mode imaginary. At ζ = 0 the longitudinal modes have their shift for that direction.", "Wavevectors q are in the reciprocal axes of the conventional cell.", "The values leave out spin–orbit coupling.", "The remaining notes are on the crystal's structure and ground state.", "In our tests on compounds of Rh, Ir, Pd, Pt or Au with oxygen or a halogen, the gap in r²SCAN was typically 30 to 50% narrower than HSE06's, which may itself be too wide.", "With spin–orbit coupling a gap in r²SCAN is usually too narrow, so it needn't be nearer the real one than the gap without."], "structure": {"cell": {"a": 4.876, "c": 13.167}, "sites": [["Al", "3a", 0, 0, 0], ["Ir", "3b", 0, 0, 0.5], ["F", "18f", 0.0216, 0.3722, 0.7454]], "relaxed_in": "r²SCAN", "starting_structure": "a calculated one from the Alexandria database"}, "values": {"has_imaginary_modes": false, "highest_frequency_cm-1": 732, "optical_frequencies_at_gamma_cm-1": [169, 169, 230, 230, 249, 266, 292, 292, 307, 325, 332, 332, 455, 468, 468, 572, 572, 582, 590, 590, 668], "highest_longitudinal_frequency_at_gamma_cm-1": 732, "frequencies_at_zone_boundary_cm-1": {"q = (0, 1/2, 1)": [91, 96, 132, 139, 156, 223, 233, 234, 240, 273, 289, 294, 307, 332, 339, 466, 487, 521, 573, 583, 591, 593, 618, 661], "q = (1/2, 0, 1/2)": [103, 118, 146, 155, 158, 185, 204, 225, 246, 250, 304, 308, 339, 363, 381, 425, 448, 487, 517, 520, 639, 647, 657, 722], "q = (0, 0, 3/2)": [116, 116, 145, 147, 147, 189, 242, 242, 242, 242, 271, 293, 366, 366, 367, 447, 447, 458, 518, 518, 646, 646, 665, 732]}, "dispersion_cm-1": {"(ζ, 0, 0)": {"ζ = 0": [0, 0, 0, 169, 169, 230, 231, 249, 266, 292, 302, 307, 325, 332, 332, 455, 468, 487, 572, 572, 582, 590, 668, 720], "ζ = 3/8*": [69, 99, 117, 164, 177, 188, 216, 229, 252, 260, 300, 304, 333, 352, 370, 437, 458, 492, 532, 538, 619, 626, 662, 709], "ζ = 3/4": [68, 107, 137, 160, 172, 199, 214, 223, 246, 264, 280, 312, 330, 355, 369, 445, 461, 486, 519, 567, 588, 646, 661, 709], "ζ = 9/8*": [76, 92, 123, 158, 168, 204, 225, 243, 251, 263, 270, 299, 348, 354, 366, 452, 462, 468, 530, 538, 626, 628, 667, 718], "ζ = 3/2": [91, 96, 132, 139, 156, 223, 233, 234, 240, 273, 289, 294, 307, 332, 339, 466, 487, 521, 573, 583, 591, 593, 618, 661]}, "(ζ, ζ, 0)": {"ζ = 0": [0, 0, 0, 169, 169, 230, 231, 249, 266, 292, 302, 307, 325, 332, 332, 455, 468, 487, 572, 572, 582, 590, 668, 720], "ζ = 1/6*": [49, 82, 95, 170, 175, 202, 222, 231, 246, 273, 299, 314, 316, 358, 361, 437, 460, 492, 531, 571, 587, 626, 662, 714], "ζ = 1/4": [73, 110, 131, 162, 169, 184, 215, 225, 240, 276, 296, 310, 316, 360, 369, 432, 467, 495, 518, 569, 588, 641, 659, 707], "ζ = 1/3*": [97, 113, 125, 154, 168, 188, 220, 220, 240, 279, 292, 305, 319, 343, 361, 443, 482, 501, 525, 569, 589, 636, 655, 687], "ζ = 1/2": [91, 96, 132, 139, 156, 223, 233, 234, 240, 273, 289, 294, 307, 332, 339, 466, 487, 521, 573, 583, 591, 593, 618, 661]}, "(0, 0, ζ)": {"ζ = 0": [0, 0, 0, 169, 169, 230, 230, 253, 266, 292, 292, 307, 332, 332, 348, 457, 468, 468, 572, 572, 590, 590, 668, 732], "ζ = 3/8*": [34, 34, 46, 168, 168, 230, 230, 247, 266, 284, 284, 305, 339, 339, 352, 459, 466, 466, 561, 561, 601, 601, 667, 731], "ζ = 3/4*": [67, 67, 88, 164, 164, 231, 233, 233, 267, 268, 268, 301, 352, 352, 359, 460, 460, 461, 542, 542, 621, 621, 666, 729], "ζ = 9/8*": [99, 99, 124, 155, 155, 207, 236, 236, 253, 253, 270, 296, 362, 362, 365, 451, 451, 460, 525, 525, 639, 639, 665, 730], "ζ = 3/2": [116, 116, 145, 147, 147, 189, 242, 242, 242, 242, 271, 293, 366, 366, 367, 447, 447, 458, 518, 518, 646, 646, 665, 732]}}, "density_of_states": {"bin_width_cm-1": 40, "percent_of_modes": [0, 2, 7, 6, 8, 10, 9, 9, 9, 3, 1, 7, 5, 6, 5, 5, 6, 3, 0]}, "mean_frequency_cm-1": 354, "mean_frequency_by_element_cm-1": {"Al": 452, "Ir": 187, "F": 366}, "debye_temperature_of_the_mean_frequency_K": 679, "widest_gap_cm-1": 44, "branch_groups": [{"branches": 15, "range_cm-1": [0, 381], "kinetic_energy_percent": {"F": 77, "Ir": 18}}, {"branches": 9, "range_cm-1": [425, 732], "kinetic_energy_percent": {"F": 71, "Al": 25}}], "zero_point_energy_meV_per_atom": 65.9, "vibrational_free_energy_meV_per_atom": {"50 K": 66, "100 K": 64, "200 K": 56, "298 K": 40, "600 K": -45, "1000 K": -214}, "vibrational_entropy_J_per_K_mol_atoms": {"50 K": 1.1, "100 K": 4.4, "200 K": 12.2, "298 K": 19.0, "600 K": 34.1, "1000 K": 46.2}, "isochoric_heat_capacity_J_per_K_mol_atoms": {"50 K": 2.5, "100 K": 7.5, "200 K": 15.2, "298 K": 19.2, "600 K": 23.2, "1000 K": 24.3}, "isochoric_specific_heat_at_298_K_J_per_g_K": 0.461, "mean_on_site_force_constant_N_per_m": {"Al": 365, "Ir": 627, "F": 185}, "rms_displacement_along_one_axis_at_298_K_Å": {"Al": 0.071, "Ir": 0.064, "F": 0.094}, "rms_displacement_along_one_axis_at_0_K_Å": {"Al": 0.043, "Ir": 0.027, "F": 0.057}, "rms_displacement_by_axis_at_298_K_Å": {"Al": {"c": 0.069, "perpendicular to c": 0.072}, "Ir": {"c": 0.063, "perpendicular to c": 0.065}, "F": {"c": 0.098, "perpendicular to c": 0.092}}}, "ground_state": {"method": "r²SCAN", "program": "dft", "energy_above_hull_meV_per_atom": 38, "magnetic_order": "none"}, "notes_on_the_results": {"notes": ["The zone's boundary is listed only where a wave doubles the cell. The softest mode there has 69% of its kinetic energy on Ir and 25% on F."]}, "run_times": {"this_property": ["r²SCAN single point, 11 runs (8 atoms, 256 k-points): 9 to 17 s each on 4 vCPUs (AMD EPYC), summing to 2.9 min.", "r²SCAN single point, 80 runs: from 8 s (16 atoms, 128 k-points) to 21 s (32 atoms, 64 k-points) on 16 vCPUs (AMD EPYC), summing to 19 min.", "r²SCAN DFPT permittivity and Born charges with their ground state (8 atoms, 196 k-points, further k-points of its own for the field's response): 10 s on 16 vCPUs (AMD EPYC).", "phonopy, phonon spectrum and thermal properties from given force constants (8 atoms): 4 s on 4 vCPUs (AMD EPYC).", "phonopy, phonon density of states from given force constants (8 atoms): 3 s on 4 vCPUs (AMD EPYC).", "phonopy, phonon dispersion from given force constants (8 atoms): 1 s on 4 vCPUs (AMD EPYC).", "Together these used 5.4 vCPU-hours."]}}